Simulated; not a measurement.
{"formula": "PbMoO3(SeO3)", "space_group": "P-1", "property": "spin–orbit splittings at the band edges", "method": {"name": "r²SCAN with spin–orbit coupling", "program": "dft", "known_error": "In our tests on 11 semiconductors with no atom heavier than tellurium, r²SCAN's split-off energies were typically 5% under the measured ones (in Carrier and Wei, arXiv:cond-mat/0403409), while its gaps are usually too narrow, and its spin splittings have had only one test against measurement (Sakano et al., arXiv:1205.3005)."}, "notes": ["The bands, and so the gap, were made self-consistent with spin–orbit coupling, with no atom moved.", "The crystal has an inversion, which with time reversal keeps every level twofold, so no band's spins are split.", "Coordinates of k are in the reciprocal axes of the conventional cell.", "The remaining notes are on the crystal's structure and ground state.", "The gap in r²SCAN is typically 20 to 30% too narrow, by our tests."], "values": {"r²SCAN_gap_without_the_coupling_eV": 2.3, "r²SCAN_gap_with_the_coupling_eV": 2.27, "valence_top_at": "zone-boundary point k = (0.5, 0, −0.5)", "conduction_bottom_at": "zone-boundary point k = (0, 0.5, −0.5)", "valence_spin_splitting_meV": 0, "valence_spin_splitting_coefficient_α_eV_Å": 0, "conduction_spin_splitting_meV": 0, "conduction_spin_splitting_coefficient_α_eV_Å": 0}, "structure": {"cell": {"a": 6.907, "b": 7.248, "c": 10.938, "alpha": 99.59, "beta": 100.19, "gamma": 90.06}, "sites": [["Pb", "2i", 0.1565, 0.2069, 0.344], ["Pb", "2i", 0.2551, 0.3623, 0.0105], ["Mo", "2i", 0.3402, 0.058, 0.7043], ["Mo", "2i", 0.3357, 0.554, 0.6966], ["Se", "2i", 0.1132, 0.6908, 0.2825], ["Se", "2i", 0.2097, 0.8587, 0.9662], ["O", "2i", 0.0173, 0.1111, 0.692], ["O", "2i", 0.0246, 0.478, 0.6772], ["O", "2i", 0.0296, 0.1761, 0.1079], ["O", "2i", 0.0665, 0.6317, 0.1217], ["O", "2i", 0.2359, 0.7893, 0.676], ["O", "2i", 0.2932, 0.031, 0.8947], ["O", "2i", 0.3151, 0.6592, 0.9012], ["O", "2i", 0.3074, 0.0622, 0.5462], ["O", "2i", 0.3255, 0.4511, 0.5434], ["O", "2i", 0.3612, 0.3161, 0.7701], ["O", "2i", 0.4122, 0.3872, 0.2557], ["O", "2i", 0.415, -0.0015, 0.2595]], "relaxed_in": "r²SCAN", "starting_structure": "a measured one from the Crystallography Open Database"}, "ground_state": {"method": "r²SCAN", "program": "dft", "energy_above_hull_meV_per_atom": 0, "magnetic_order": "none"}, "notes_on_the_results": {"notes": ["Without the coupling, neither edge is a threefold level that lies clear of the other bands, so no split-off energy is given."]}, "run_times": {"this_property": ["r²SCAN+SOC single point with band energies (36 atoms, 24 k-points, with a search for the band edges over many further k-points): 49 s on 16 vCPUs (AMD EPYC)."]}}